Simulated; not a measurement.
{"formula": "Rb3K4LiCl8", "space_group": "C2/m", "property": "band gap", "method": {"name": "HSE06, without phonons or spin–orbit coupling, but for the values that name the coupling", "program": "dft"}, "notes": ["Whether the gap is direct is left open, since the calculated cell is nearly 4 copies of a smaller one, whose bands it folds together."], "values": {"band_gap_eV": 6.28, "gap_type": null, "least_direct_gap_eV": null, "band_gap_with_spin_orbit_eV": 6.24}, "structure": {"cell": {"a": 15.365, "b": 8.869, "c": 8.802, "beta": 124.89}, "sites": [["Rb", "2a", 0, 0, 0], ["Rb", "4e", 0.25, 0.25, 0], ["K", "2c", 0, 0, 0.5], ["K", "2d", 0, 0.5, 0.5], ["K", "4f", 0.25, 0.25, 0.5], ["Li", "2b", 0, 0.5, 0], ["Cl", "4i", 0.2475, 0, 0.7382], ["Cl", "4i", 0.255, 0, 0.2649], ["Cl", "8j", 0.0043, 0.2782, 0.2344]], "relaxed_in": "r²SCAN+rVV10", "starting_structure": "a calculated one from the Alexandria database"}, "ground_state": {"method": "r²SCAN+rVV10", "program": "dft", "energy_above_hull_meV_per_atom": 57, "band_gap_eV": 5.5, "magnetic_order": "none"}, "notes_on_the_results": {"notes": ["The gap with spin–orbit coupling is HSE06's, less the 0.04 eV that the coupling takes from the gap in r²SCAN on this structure."], "on_the_method": {"known_error": "In our tests on 19 halides to which it gave over 6 eV, HSE06 was 2 eV narrower than the measured gap on average."}}, "run_times": {"this_property": ["HSE06 single point with band energies (16 atoms, 16 k-points, bands at 4 k-points): 28 s on 16 vCPUs (Intel Xeon).", "r²SCAN single point (16 atoms, 24 k-points): 15 s on 4 vCPUs (Intel Xeon).", "r²SCAN single point (16 atoms, 72 k-points): 9 s on 16 vCPUs (Intel Xeon).", "r²SCAN single point with band energies (16 atoms, 24 k-points, bands at 65 k-points): 11 s on 16 vCPUs (Intel Xeon).", "r²SCAN single point with band energies (16 atoms, 24 k-points, bands at 5 k-points): 8 s on 4 vCPUs (Intel Xeon).", "r²SCAN+SOC single point with band energies (16 atoms, 24 k-points, with a search for the band edges over many further k-points): 27 s on 16 vCPUs (Intel Xeon).", "Together these used 22 vCPU-minutes.", "Of these, the runs added for a study of the band edges with spin–orbit coupling (methods run: r²SCAN, r²SCAN+SOC) used 14 vCPU-minutes.", "A calculation may also rest on runs that weren't added for it."]}}